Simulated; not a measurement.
{"formula": "Sr2YAg5S6", "space_group": "C2/m", "property": "lattice thermal conductivity", "of": {"temperature_K": 300}, "method": {"name": "the phonons' Boltzmann equation with three-phonon, four-phonon and isotope scattering, and wave-like tunnelling between branches, on forces from r²SCAN", "program": "The DFT code, phono3py 4.13 and FourPhonon 1.3, with our own scripts for the force constants", "known_error": "In our tests near 300 K, some in PBEsol, crystals that were too anharmonic for this method or had imaginary modes came out at 0.3 to 4 times the measured value."}, "notes": ["The crystal is taken as perfectly ordered, and any mixing of its elements on one kind of site, as in a solid solution, would usually lower the conductivity, and greatly if their masses differ widely.", "An element's sites are numbered in the order in which the structure lists them.", "Wavevectors q are in the reciprocal axes of the conventional cell.", "The remaining notes are on the crystal's structure and ground state.", "r²SCAN puts Cu's and Ag's filled d levels too high, so such a compound's gap is typically 0.6 to 1.1 eV too narrow, and can close."], "caution": "Some of these results are doubtful; see the notes after them.", "values": {"conductivity_W_per_m_K": null}, "structure": {"cell": {"a": 13.724, "b": 4.048, "c": 11.226, "beta": 96.6}, "sites": [["Ag", "2a", 0, 0, 0], ["Ag", "4i", 0.0122, 0, 0.2509], ["Ag", "4i", 0.3479, 0, 0.0415], ["Sr", "4i", 0.2568, 0, 0.6953], ["Y", "2d", 0, 0.5, 0.5], ["S", "4i", 0.1289, 0, 0.4504], ["S", "4i", 0.1579, 0, 0.1135], ["S", "4i", 0.3998, 0, 0.271]], "relaxed_in": "r²SCAN", "starting_structure": "a calculated one, made by putting other elements into a structure from the Materials Project or the Crystallography Open Database and relaxing it with the learned potential PET-OMat"}, "ground_state": {"method": "r²SCAN", "program": "dft", "energy_above_hull_meV_per_atom": 0, "magnetic_order": "none"}, "notes_on_the_results": {"notes": ["The conductivity isn't settled, since at 300 K the calculated widths of its phonons are on average 10.1% of their frequencies, and we trust this perturbation theory only up to 8%. The fitted force constants give no imaginary phonon.", "The solution itself came to 0.53 W/(m K), as a mean over directions. That and the figures below may be far off, and count as no values. In our tests, crystals that were too anharmonic mostly came out at 0.4 to 0.9 times their measured conductivities, but CuI at 4 times. The force constants were fitted to the forces in 100 randomly displaced supercells, with Born charges found by perturbation theory with r²SCAN.", "By direction, the solution came to 0.51 W/(m K) along a, 0.62 along b and 0.45 along c, and its principal values are 0.42, 0.56 and 0.62. The lowest lies 29° from c.", "The heat capacity is 1.78 MJ/(m³ K). In displacements as large as classical thermal motion's, the cubic forces are 24% of the harmonic ones. The strongest bonds set that figure, which says little of a loosely held atom. Over all the modes, most of which carry little heat, the phonons' widths are on average 10.1% of their frequencies. Four-phonon collisions make 16% of the scattering of those that carry the heat.", "Half of the heat is carried by phonons below 39 cm⁻¹, and nine tenths below 161, in a spectrum that reaches 340 and whose widest gap runs from 309 to 326. Half is carried by free paths of over 2.7 nm, in modes that hold 1.3% of the heat capacity. Half is carried by phonons that are faster than 1.7 km/s, and half by those that live longer than 1.6 ps. These medians follow whichever modes still carry the heat, so more scattering can raise them.", "By frequency, in steps of 25 cm⁻¹ from zero, the shares of the heat are 31, 25, 7, 6, 7, 10, 5, 2 and 3%, with 4% above 225. By branch, counted from the lowest at each wavevector, the first 6 carry 8, 20, 14, 11, 2 and 2%, and the other 36 together 43%.", "These are the 8 modes with the largest shares of the heat on this mesh of 650 wavevectors, each with its number of equivalent wavevectors, its frequency, speed and lifetime, and their joint share: branch 3 at q = (1/5, 0, 0), ×2, 21 cm⁻¹, 4.1 km/s, 22 ps, 6.9%; branch 4 at q = (0, 0, 1/5), ×2, 27 cm⁻¹, 4.3 km/s, 11 ps, 4.9%; branch 2 at q = (0, 0, 1/5), ×2, 13 cm⁻¹, 2.0 km/s, 36 ps, 3.7%; branch 2 at q = (1/5, 0, 0), ×2, 10 cm⁻¹, 2.1 km/s, 33 ps, 2.8%; branch 4 at q = (1/5, 0, −1/5), ×2, 28 cm⁻¹, 3.4 km/s, 9.3 ps, 2.3%; branch 2 at q = (0, 1/13, 0), ×2, 13 cm⁻¹, 2.0 km/s, 17 ps, 1.9%; branch 1 at q = (1/5, 0, 0), ×2, 10 cm⁻¹, 1.9 km/s, 22 ps, 1.4%; branch 2 at q = (1/5, 0, 1/5), ×2, 18 cm⁻¹, 2.0 km/s, 18 ps, 1.4%. The modes nearest Γ also stand for the longer waves that the mesh misses, so their shares, and those of the lowest frequencies, depend on the mesh. The four-phonon rates are sampled at random, so the lifetime and share of a mode that is scattered mostly that way can be far off.", "It would be 13% higher without four-phonon scattering, the same with one isotope of each element, and the same by relaxation times, which treat every collision as resisting the flow. Tunnelling between modes gives 41% of it, or 0.22 W/(m K), which is left out of the shares of the heat above. Our own correction for the longest sound waves, which phono3py's mesh samples poorly, gives 7% of the conductivity. In grains of 100 nm, whose walls scatter every phonon, it is 0.49 W/(m K), or 92% as much. That includes 0.22 W/(m K) of tunnelling, which was calculated again with the walls' scattering added to the modes' widths. Of the heat in those grains, tunnelling aside, half is carried below 51 cm⁻¹ and nine tenths below 175, and the lowest three branches carry 36%. With tunnelling, the conductivity within such a grain is 0.45 W/(m K) along a, 0.61 along b and 0.40 along c. Tunnelling isn't calculated again for the mean values without four-phonon scattering and with one isotope of each element, but is held at 0.22 W/(m K).", "By the fitted force constants, the lowest optical mode at Γ is 24 cm⁻¹, moving the atoms mostly along b, with 85% of its kinetic energy on Ag (38% on Ag3 and 25% on Ag2); and the lowest mode of the waves that double the cell, at q = (1, 0, 1/2), is 13 cm⁻¹, moving the atoms mostly along b, with 90% of its kinetic energy on Ag (59% on Ag3 and 27% on Ag1). Under 40 cm⁻¹ the fit can be off by tens of cm⁻¹, and can hide a weak instability. A mode can be low because its atoms are heavy, so these shares needn't show which atom is held most loosely.", "At 300 K its phonons are strongly damped. Heat then also shifts their frequencies, which is left out, and can change the value by a third or more.", "A separate calculation of its harmonic spectrum, by frozen waves, found no imaginary mode at its own wavevectors."]}, "run_times": {"this_property": ["Drawing of randomly displaced supercells: 2 s on 4 vCPUs (AMD EPYC).", "r²SCAN single point, 104 runs: from 9 s (42 atoms, 2×2×2 k-mesh) to 45 s (70 atoms, 16 k-points) on 16 vCPUs (AMD EPYC), summing to 30 min.", "r²SCAN DFPT permittivity and Born charges with their ground state (14 atoms, 60 k-points, further k-points of its own for the field's response): 40 s on 16 vCPUs (AMD EPYC).", "phono3py and FourPhonon, phonon Boltzmann transport with three-phonon scattering and randomly sampled four-phonon processes, after a fit of force constants to given forces (14 atoms, 650 three-phonon q-points): 11 min on 16 vCPUs (AMD EPYC).", "Together these used 11 vCPU-hours."]}}